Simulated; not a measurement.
{"formula": "CsUSe2", "space_group": "P6_3/mmc", "property": "relaxed structure and formation energy", "method": {"name": "r²SCAN+rVV10", "program": "dft", "known_error": "On compounds of Pa to Cm in our tests, with or without rVV10, it missed over 50 measured formation enthalpies by 0.07 to 0.08 eV per atom and 147 volumes by 2.2% on average. Its competing phases and elements may have used any of our builds. Put on one zero, their energies agreed within 0.13 meV per atom in nine of ten, but about one magnetic run in fifty ended in another state."}, "notes": ["A learned potential took the relaxation's first steps, and DFT finished it. No distortion of lower symmetry was looked for, except any that an order of spins or orbitals brings, so the crystal may be unstable against one.", "The values with spin–orbit coupling rest on a further run, with no atom moved and the spins started along c. All the others leave it out. With Pa to Cm we haven't tested the coupling's effect on the formation energy against measurement, and it can differ much between functionals and between programs.", "The hull is built from a list of measured and predicted phases of these elements, in the same method. Most of those were relaxed by a learned potential and then loosely by DFT, which in a few left the potential's cell as it was.", "In our tests the cohesive energies of Th to Cm missed by up to 1 eV per atom.", "The formation energy is relative to bcc Cs, α-U and trigonal Se.", "Our list of phases has no other structure of this formula, so none was compared.", "A partly filled 5f shell has several states in r²SCAN, and a calculation can end in one that is up to 0.1 eV per atom above the lowest, with another gap and another ranking of the magnetic orders.", "The moments on uranium are the spins alone, without the orbital moment, which opposes the spin and is usually as large or larger. The real moments on uranium, and their order, may be quite different, or they may vanish.", "Uranium has no stable isotope, so this crystal is radioactive.", "r²SCAN+rVV10 can give a metal moments that are too large, or that the real one lacks, and can choose the wrong order."], "caution": "Some of these results are doubtful; see the notes after them.", "structure": {"cell": {"a": 4.296, "c": 16.793}, "sites": [["Cs", "2c", "1/3", "2/3", 0.25], ["U", "2a", 0, 0, 0], ["Se", "4f", "1/3", "2/3", 0.5966]], "relaxed_in": "r²SCAN+rVV10", "before_relaxation": {"source": "a calculated one from the Alexandria database", "space_group": "P6_3/mmc", "cell": {"a": 4.252, "c": 16.934}, "sites": [["Cs", "2c", "1/3", "2/3", 0.25], ["U", "2a", 0, 0, 0], ["Se", "4f", "1/3", "2/3", 0.5944]]}}, "values": {"formation_energy_eV_per_atom": -1.626, "energy_above_hull_meV_per_atom": 0, "cohesive_energy_eV_per_atom": 4.67, "band_gap_eV": 0.0, "states_at_fermi_level_per_eV_per_atom": 0.1, "unenhanced_sommerfeld_coefficient_mJ_per_K2_per_mol_of_atoms": 0.24, "density_g_per_cm3": 6.54, "volume_Å3_per_atom": 33.55, "magnetic_order": "ferromagnetic", "kind_of_order_is_decided_in_this_method": false, "net_moment_μB_per_formula_unit": 3.0, "formation_energy_with_spin_orbit_eV_per_atom": -1.601, "band_gap_with_spin_orbit_eV": 0.0, "states_at_fermi_level_with_spin_orbit_per_eV_per_atom": 0.23, "dimensions_of_bonding": 3, "is_polar": false, "nearest_neighbours_Å": {"U–Se": 2.96, "Cs–Se": 3.58}, "neighbours": {"Cs": "6 Se at 3.58 Å [CsSe₆ trigonal prism]", "U": "6 Se at 2.96 Å [USe₆ octahedron]", "Se": "3 U at 2.96 Å and 3 Cs at 3.58 Å"}, "lowest_mixture_of_other_formulas": [{"formula": "Cs2U3Se6", "space_group": "C2/m", "share_of_atoms": 0.825, "formation_energy_eV_per_atom": -1.63, "structure_is_from": "Alexandria"}, {"formula": "Cs2Se", "space_group": "Pnma", "share_of_atoms": 0.15, "formation_energy_eV_per_atom": -1.319, "structure_is_from": "the Materials Project"}, {"formula": "U", "share_of_atoms": 0.025}], "energy_above_that_mixture_meV_per_atom": -83}, "notes_on_the_results": {"notes": ["The states at the Fermi level are averaged over about 0.1 eV. Its bands overlap so little that this average may be what gives it most of them, so they and the Sommerfeld coefficient are only rough.", "Through its 6 Se, U shares edges with 6 U. That count leaves out Cs.", "The relaxed crystal is itself among the listed phases, one from Alexandria.", "The magnetic order is undecided, since the lowest states are too close to rank with confidence.", "It has no gap, as the valence and conduction bands overlap, by at least 0.03 eV. r²SCAN puts the filled 5f levels of uranium too high and the empty ones too low, which can close a gap, and then makes its magnetic order unreliable.", "With spin–orbit coupling it has no gap, as the valence and conduction bands, of both spins together, overlap by at least 0.46 eV. Without it there is none, as they overlap by at least 0.03 eV. The two overlaps come from different k-points, so a change in them needn't all be the coupling's.", "Its bands, in r²SCAN+rVV10, touch or overlap only slightly, and that functional can close a real gap."]}, "run_times": {"relaxation_and_ground_state": ["The learned potential PET-OMat, first guess at the structure, which DFT may not use (8 atoms): 8 s on 4 vCPUs (AMD EPYC).", "r²SCAN+rVV10 single point, 8 runs (spin-polarised): from 35 s (8 atoms, 192 k-points, light settings) to 14 min (16 atoms, 288 k-points) on 4 vCPUs, summing to 28 min.", "r²SCAN+rVV10 single point, 6 runs (spin-polarised): from 51 s (8 atoms, 432 k-points) to 5.3 min (16 atoms, 128 k-points, light settings) on 16 vCPUs, summing to 15 min.", "r²SCAN+rVV10 relaxation (8 atoms, 243 k-points, spin-polarised, 6 steps): 6.9 min on 4 vCPUs (Intel Xeon Platinum 8488C).", "r²SCAN+rVV10 single point (8 atoms, 192 k-points, light settings): 9 s on 4 vCPUs (Intel Xeon 6975P-C).", "r²SCAN+rVV10 single point with band energies, 2 runs (8 atoms, 576 k-points, spin-polarised): 95 s (bands at 245 k-points) and 1.8 min (bands at 90 k-points) on 16 vCPUs (Intel Xeon).", "r²SCAN+rVV10 single point with band energies, 3 runs (8 atoms, 576 k-points, spin-polarised): from 1.9 min (bands at 9 k-points) to 5.0 min (bands at 16 k-points) on 4 vCPUs, summing to 11 min.", "r²SCAN+rVV10 single point with density of states (8 atoms, 98 k-points, 784-point k-mesh for the density of states, spin-polarised): 41 s on 16 vCPUs (Intel Xeon).", "r²SCAN+rVV10+SOC single point with density of states (8 atoms, 98 k-points, 784-point k-mesh for the density of states): 9.8 min on 16 vCPUs (Intel Xeon).", "r²SCAN+rVV10+SOC single point with band energies (8 atoms, 98 k-points, bands at 16 k-points): 4.7 min on 4 vCPUs (AMD EPYC 9R45).", "Together these used 11 vCPU-hours."]}}